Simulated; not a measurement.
{"material": "Mo(110) on B-ended ZrB₂(0001) (aluminium diboride structure)", "family": "metal films on borides", "design": {"metal": "Mo(110)", "substrate": "ZrB2(0001):B"}, "interface": "Mo(110) on B-ended ZrB₂(0001) (aluminium diboride structure)", "metal_structure": "bcc", "model": "A clean film on a clean face, at 0 K. It is strained to a common cell with at least six of its atoms to a layer, and never to a smaller one or a multiple of that, even where the two lattices match, so it usually meets the face at many different sites. The work of adhesion is the work to part them, or twice the metal's surface energy if that is less. The contact angle follows from it by the Young–Dupré equation.", "method": "r²SCAN+rVV10 with PAW at 450 eV, in the DFT code. The learned potential PET-MAD searched for the face's reconstruction and the film's placing, and DFT relaxed the lowest that it found, with the ceramic's lower half held and the film's outer layers rigid. There is no dipole correction. Each material's crystal and surface energy, and an insulator's band edges, were calculated once beforehand, and aren't among this design's timed runs.", "check_against_measurements": {"summary": "The work of adhesion was compared with published wetting, mostly read at second hand (Samsonov 1973, Passerone 2006 and 2007, and others). Nearly all is of liquid drops, whose works were divided by 0.78, the median ratio of the liquids' measured tensions to the calculated surface energies. On 18 pairs, changes were 1.21 J/m² off, against 1.36 for predicting none. All 18 were calculated to wet fully, though 13 were measured at over 90°, perhaps on oxidised faces. Each value is then twice the metal's surface energy, whatever the substrate. With one disputed pair, Cu on TiB₂, the method is no better than predicting no change. The height is unchecked. Those pairs are all on TiB₂, ZrB₂ and HfB₂, so the other borides are unchecked, as are films of Sb, Bi and compounds.", "properties": {"work of adhesion": {"bar": "missed, with an error in a change of 1.21 J/m² where at most 0.45 was allowed, and 55% of signs right where 80% were needed", "least_change_taken_as_resolved": "1.3 J/m²"}}}, "work_of_adhesion_J_per_m2": 5.93, "work_to_part_J_per_m2": 5.93, "work_to_part_before_sides_relax_J_per_m2": 6.49, "work_to_part_by_PET_MAD_J_per_m2": 4.92, "contact_angle_degrees": 41, "metal_surface_energy_J_per_m2": 3.37, "ceramic_surface_energy_mean_of_both_faces_J_per_m2": 4.35, "first_layer_above_highest_ceramic_atom_angstrom": 1.84, "first_layer_to_nearest_ceramic_atom": {"Mo–B": {"least_angstrom": 2.16, "mean_angstrom": 2.22}, "Mo–Zr": {"least_angstrom": 3.76, "mean_angstrom": 3.89}}, "area_angstrom2": 43.3, "film_principal_strains": [0.0273, 0.0065], "angle_as_laid_between_film_shortest_in_plane_bond_and_face_shortest_repeat_degrees": 19.1, "k_mesh": [5, 3, 1], "structure_relaxed_by_PET_MAD": {"cell_angstrom": [[4.746, 2.74, 0.0], [-6.328, 5.48, 0.0], [0.0, 0.0, 28.382]], "elements": ["B", "B", "B", "B", "B", "B", "B", "B", "B", "B", "Zr", "Zr", "Zr", "Zr", "Zr", "B", "B", "B", "B", "B", "B", "B", "B", "B", "B", "Zr", "Zr", "Zr", "Zr", "Zr", "B", "B", "B", "B", "B", "B", "B", "B", "B", "B", "Zr", "Zr", "Zr", "Zr", "Zr", "Mo", "Mo", "Mo", "Mo", "Mo", "Mo", "Mo", "Mo", "Mo", "Mo", "Mo", "Mo", "Mo", "Mo", "Mo", "Mo", "Mo", "Mo", "Mo", "Mo", "Mo", "Mo", "Mo", "Mo"], "positions_angstrom": [[-3.204, 3.674, 14.325], [3.089, 3.67, 14.389], [-0.024, 3.67, 14.083], [-1.473, 6.413, 14.286], [-4.743, 6.315, 14.409], [-1.537, 4.541, 14.323], [0.0, 1.904, 14.41], [1.477, 4.546, 14.284], [-4.717, 4.549, 14.084], [-3.089, 7.29, 14.389], [-3.134, 5.49, 12.512], [-1.607, 2.732, 12.51], [0.002, 5.481, 12.436], [-1.589, 8.243, 12.529], [1.594, 2.72, 12.527], [-3.159, 3.66, 10.732], [3.164, 3.651, 10.738], [0.001, 3.643, 10.726], [-1.583, 6.406, 10.734], [1.586, 0.913, 10.746], [-1.584, 4.561, 10.732], [-0.0, 1.828, 10.746], [1.586, 4.555, 10.734], [-4.744, 4.578, 10.727], [3.167, 1.83, 10.739], [-3.164, 5.48, 8.962], [-1.582, 2.74, 8.962], [0.0, 5.48, 8.962], [0.0, 0.0, 8.962], [1.582, 2.74, 8.962], [-3.164, 3.654, 7.189], [3.164, 3.654, 7.189], [0.0, 3.654, 7.189], [-1.582, 6.394, 7.189], [1.582, 0.914, 7.189], [-1.583, 4.566, 7.189], [-0.001, 1.826, 7.189], [1.581, 4.566, 7.189], [-4.747, 4.566, 7.189], [3.163, 1.826, 7.189], [-3.164, 5.48, 5.5], [-1.582, 2.74, 5.5], [-0.0, 5.48, 5.5], [4.746, 2.74, 5.5], [1.582, 2.74, 5.5], [-4.052, 10.742, 16.234], [-1.932, 8.844, 16.274], [-6.227, 12.523, 16.238], [-1.679, 12.128, 16.236], [0.353, 10.322, 16.28], [-3.853, 13.908, 16.232], [-3.952, 12.327, 18.459], [-1.851, 10.485, 18.424], [0.273, 8.69, 18.423], [-6.326, 10.957, 18.456], [-4.211, 9.148, 18.458], [-2.112, 7.286, 18.457], [-4.085, 10.727, 20.659], [-1.976, 8.9, 20.659], [-6.194, 12.554, 20.659], [-1.712, 12.097, 20.659], [0.397, 10.27, 20.659], [-3.821, 13.924, 20.659], [-3.953, 12.326, 22.882], [-1.844, 10.499, 22.882], [0.266, 8.672, 22.882], [-6.326, 10.956, 22.882], [-4.217, 9.129, 22.882], [-2.108, 7.302, 22.882]]}, "structure_relaxed_by_DFT": {"cell_angstrom": [[4.746, 2.74, 0.0], [-6.328, 5.48, 0.0], [0.0, 0.0, 28.382]], "elements": ["B", "B", "B", "B", "B", "B", "B", "B", "B", "B", "Zr", "Zr", "Zr", "Zr", "Zr", "B", "B", "B", "B", "B", "B", "B", "B", "B", "B", "Zr", "Zr", "Zr", "Zr", "Zr", "B", "B", "B", "B", "B", "B", "B", "B", "B", "B", "Zr", "Zr", "Zr", "Zr", "Zr", "Mo", "Mo", "Mo", "Mo", "Mo", "Mo", "Mo", "Mo", "Mo", "Mo", "Mo", "Mo", "Mo", "Mo", "Mo", "Mo", "Mo", "Mo", "Mo", "Mo", "Mo", "Mo", "Mo", "Mo"], "positions_angstrom": [[-3.196, 3.665, 14.306], [3.082, 3.666, 14.37], [-0.027, 3.667, 14.089], [-1.481, 6.4, 14.254], [-4.738, 6.315, 14.387], [-1.548, 4.553, 14.305], [-0.007, 1.902, 14.387], [1.482, 4.557, 14.253], [-4.718, 4.55, 14.09], [-3.081, 7.292, 14.37], [-3.138, 5.485, 12.512], [-1.608, 2.734, 12.512], [0.0, 5.48, 12.436], [-1.592, 8.238, 12.526], [1.592, 2.72, 12.526], [-3.165, 3.655, 10.73], [3.163, 3.647, 10.737], [-0.002, 3.643, 10.724], [-1.582, 6.404, 10.727], [1.585, 0.912, 10.745], [-1.58, 4.564, 10.73], [-0.003, 1.827, 10.745], [1.582, 4.556, 10.727], [-4.744, 4.576, 10.724], [3.165, 1.832, 10.737], [-3.164, 5.48, 8.962], [-1.582, 2.74, 8.962], [0.0, 5.48, 8.962], [0.0, 0.0, 8.962], [1.582, 2.74, 8.962], [-3.164, 3.654, 7.189], [3.164, 3.654, 7.189], [0.0, 3.654, 7.189], [-1.582, 6.394, 7.189], [1.582, 0.914, 7.189], [-1.583, 4.566, 7.189], [-0.001, 1.826, 7.189], [1.581, 4.566, 7.189], [-4.747, 4.566, 7.189], [3.163, 1.826, 7.189], [-3.164, 5.48, 5.5], [-1.582, 2.74, 5.5], [-0.0, 5.48, 5.5], [4.746, 2.74, 5.5], [1.582, 2.74, 5.5], [-4.06, 10.745, 16.216], [-1.918, 8.827, 16.226], [-6.228, 12.496, 16.228], [-1.681, 12.157, 16.227], [0.336, 10.345, 16.227], [-3.85, 13.907, 16.215], [-3.954, 12.326, 18.41], [-1.844, 10.482, 18.39], [0.262, 8.688, 18.39], [-6.328, 10.955, 18.44], [-4.2, 9.136, 18.412], [-2.127, 7.295, 18.412], [-4.086, 10.728, 20.598], [-1.977, 8.901, 20.598], [-6.195, 12.555, 20.598], [-1.713, 12.098, 20.598], [0.396, 10.271, 20.598], [-3.822, 13.925, 20.598], [-3.954, 12.326, 22.82], [-1.845, 10.5, 22.82], [0.264, 8.673, 22.82], [-6.327, 10.956, 22.82], [-4.218, 9.13, 22.82], [-2.109, 7.303, 22.82]]}, "run_times": ["search of a film's placings with PET-MAD (69 atoms): 41 s on 16 vCPUs (Intel Xeon).", "r²SCAN+rVV10 relaxation of a slab, 5 runs (24 to 69 atoms): 14 to 214 s each on 16 vCPUs (AMD EPYC, Intel Xeon)."]}